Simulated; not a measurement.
{"formula": "Au2Be", "space_group": "I4/mmm", "property": "Mössbauer parameters", "of": {"nucleus": "197Au"}, "method": {"name": "r²SCAN", "program": "dft", "known_error": "Those of linear gold(I) were 11 to 38% too small, and those of square-planar gold(III) up to 1.9 mm/s off, most of all where the measured one is near zero."}, "notes": ["Spin–orbit coupling is left out, which can move the gradients at and beside Au. In our tests it moved some heavy elements' by next to nothing, and Bi's in Bi₂Se₃ by over half."], "caution": "The crystal's structure or ground state is in some doubt; see the notes after the results.", "values": {"sites": {"Au": {"isomer_shift_mm_per_s": null, "quadrupole_splitting_mm_per_s": 0.23, "Vzz_1e21_V_per_m2": 2.14, "asymmetry": 0, "Vzz_axis": "along c"}}}, "structure": {"cell": {"a": 2.899, "c": 10.239}, "sites": [["Au", "4e", 0, 0, 0.3582], ["Be", "2a", 0, 0, 0]], "relaxed_in": "r²SCAN", "starting_structure": "a calculated one from the Materials Project"}, "ground_state": {"method": "r²SCAN", "program": "dft", "energy_above_hull_meV_per_atom": 0, "magnetic_order": "none"}, "notes_on_the_results": {"notes": ["The parameters are for atoms at rest. Velocities are for the γ ray of 77.3 keV. The splitting has the sign of eQVzz, for the ground level's tabulated quadrupole moment Q of +547 mb (Stone, IAEA, INDC(NDS)-0833, 2021).", "At Au the isomer shift comes out as +1.41 mm/s.", "At Au, a coarser mesh of k-points changes the quadrupole splitting by 0.01 mm/s.", "By Löwdin's projections in the DFT code, Au's d orbitals hold 9.62 electrons, and dxy + dx²−y² − (dxz + dyz)/2 − dz² is −0.01, with z along the axis of Vzz. These counts move charge from anions to cations, so they compare only between sites with like neighbours, and to about 0.03 electron. A positive imbalance makes Vzz more positive, but uneven p orbitals, which aren't counted, often outweigh it.", "The isomer shift is against a source in Pt, from the density at the nucleus by a straight line that is fitted to the measured shifts of 12 sites. It misses those by nearly a fifth of their range, so the shift isn't given as a value.", "The remaining notes are on the crystal's structure and ground state.", "Learned potentials relaxed some other structures of this formula and put them higher, and DFT didn't calculate them, so one may still be lower."]}, "run_times": {"this_property": ["r²SCAN single point with electric field gradients (3 atoms, 24,696 k-points): 36 s on 4 vCPUs (Intel Xeon).", "r²SCAN single point with electric field gradients on a coarser k-mesh as a check (3 atoms, 9,000 k-points): 56 s on 4 vCPUs (Intel Xeon).", "r²SCAN single point (3 atoms, 6,561 k-points): 7 s on 4 vCPUs (AMD EPYC).", "Together these used 6.6 vCPU-minutes."]}}